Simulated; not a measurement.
{"series": "dissociative adsorption, as the crystal changes (reaction: SnH₄(g) → SnH₃* + H*; face: (001)-2×1; cover of the other sites: none; site: neighbouring atoms of two dimers in one row)", "what_changes": "the crystal", "about": "These values are gathered from the members' own records, and the series may have further members that aren't given here. A pair of members is compared in the methods that have both. The methods disagree on it if two put it in opposite orders, each by more than any stated margin, and it's otherwise too close to tell if one is within that margin. Signs are counted likewise. A percentage is null where the mean size is within the margin. Agreement between methods doesn't show that they're right.", "quantities": [{"quantity": "the adsorption energy, in eV", "methods_and_checks": ["Plane-wave PAW DFT on slabs in the DFT code, with no zero-point terms. A learned potential proposed the structures, r²SCAN+rVV10 converged them, and any other method is a single point on those. This sort of step missed our check against measurements. Against 3 measured activation energies of hydrides' and HCl's sticking on Si(001) and Ge(001), with zero-point terms added and the lowest of our mechanisms for each, r²SCAN+rVV10 was off by 0.33 eV on average (98% of their mean size), and too low in each. On the same structures the error was 0.26 eV (77%) in HSE06-D3(BJ), 0.21 eV (62%) in rev-vdW-DF2, 0.19 eV (57%) in RPBE. An apparent activation energy of sticking is only a rough measure of the saddle's energy from the gas. RPBE has no dispersion term, so can put a state that dispersion binds, as it does a large adsorbed molecule, far too high. The methods' agreement is therefore also counted without it."], "members": [{"member": "Ge, at neighbouring atoms of two dimers in one row (bare Ge and bare Ge)", "note": "Its own record lists a doubt.", "r²SCAN+rVV10": -0.54, "HSE06-D3(BJ)": -0.62, "rev-vdW-DF2": -0.41, "RPBE": -0.03}, {"member": "Si, at neighbouring atoms of two dimers in one row (bare Si and bare Si)", "note": "Its own record lists a doubt.", "r²SCAN+rVV10": -0.7, "HSE06-D3(BJ)": -0.82, "rev-vdW-DF2": -0.62, "RPBE": -0.12}], "agreement": {"margin": 0.03, "all methods but RPBE": {"on_each_member's_sign": {"agree": 2, "disagree": 0}, "on_each_pair's_order": {"agree": 1, "disagree": 0}}, "all methods": {"on_each_member's_sign": {"agree": 1, "disagree": 0, "too_close_to_tell": 1}, "on_each_pair's_order": {"agree": 1, "disagree": 0}}, "HSE06-D3(BJ) against r²SCAN+rVV10": {"on_each_member's_sign": {"agree": 2, "disagree": 0}, "on_each_pair's_order": {"agree": 1, "disagree": 0}, "mean_difference": -0.1, "mean_absolute_difference_as_percent_of_the_mean_size": 16.1, "mean_absolute_difference_in_changes_between_members_as_percent_of_their_mean_size": 25.0}, "rev-vdW-DF2 against r²SCAN+rVV10": {"on_each_member's_sign": {"agree": 2, "disagree": 0}, "on_each_pair's_order": {"agree": 1, "disagree": 0}, "mean_difference": 0.105, "mean_absolute_difference_as_percent_of_the_mean_size": 16.9, "mean_absolute_difference_in_changes_between_members_as_percent_of_their_mean_size": 31.3}, "RPBE against r²SCAN+rVV10": {"on_each_member's_sign": {"agree": 1, "disagree": 0, "too_close_to_tell": 1}, "on_each_pair's_order": {"agree": 1, "disagree": 0}, "mean_difference": 0.545, "mean_absolute_difference_as_percent_of_the_mean_size": 87.9, "mean_absolute_difference_in_changes_between_members_as_percent_of_their_mean_size": 43.7}}}, {"quantity": "the reaction energy, in eV", "methods_and_checks": ["Plane-wave PAW DFT on slabs in the DFT code, with no zero-point terms. A learned potential proposed the structures, r²SCAN+rVV10 converged them, and any other method is a single point on those. This sort of step missed our check against measurements. Against 3 measured activation energies of hydrides' and HCl's sticking on Si(001) and Ge(001), with zero-point terms added and the lowest of our mechanisms for each, r²SCAN+rVV10 was off by 0.33 eV on average (98% of their mean size), and too low in each. On the same structures the error was 0.26 eV (77%) in HSE06-D3(BJ), 0.21 eV (62%) in rev-vdW-DF2, 0.19 eV (57%) in RPBE. An apparent activation energy of sticking is only a rough measure of the saddle's energy from the gas. RPBE has no dispersion term, so can put a state that dispersion binds, as it does a large adsorbed molecule, far too high. The methods' agreement is therefore also counted without it."], "members": [{"member": "Ge, at neighbouring atoms of two dimers in one row (bare Ge and bare Ge)", "note": "Its own record lists a doubt.", "r²SCAN+rVV10": -1.69, "HSE06-D3(BJ)": -1.75, "rev-vdW-DF2": -1.35, "RPBE": -0.97}, {"member": "Si, at neighbouring atoms of two dimers in one row (bare Si and bare Si)", "note": "Its own record lists a doubt.", "r²SCAN+rVV10": -2.47, "HSE06-D3(BJ)": -2.5, "rev-vdW-DF2": -2.05, "RPBE": -1.63}], "agreement": {"margin": 0.03, "all methods but RPBE": {"on_each_member's_sign": {"agree": 2, "disagree": 0}, "on_each_pair's_order": {"agree": 1, "disagree": 0}}, "all methods": {"on_each_member's_sign": {"agree": 2, "disagree": 0}, "on_each_pair's_order": {"agree": 1, "disagree": 0}}, "HSE06-D3(BJ) against r²SCAN+rVV10": {"on_each_member's_sign": {"agree": 2, "disagree": 0}, "on_each_pair's_order": {"agree": 1, "disagree": 0}, "mean_difference": -0.045, "mean_absolute_difference_as_percent_of_the_mean_size": 2.2, "mean_absolute_difference_in_changes_between_members_as_percent_of_their_mean_size": 3.8}, "rev-vdW-DF2 against r²SCAN+rVV10": {"on_each_member's_sign": {"agree": 2, "disagree": 0}, "on_each_pair's_order": {"agree": 1, "disagree": 0}, "mean_difference": 0.38, "mean_absolute_difference_as_percent_of_the_mean_size": 18.3, "mean_absolute_difference_in_changes_between_members_as_percent_of_their_mean_size": 10.3}, "RPBE against r²SCAN+rVV10": {"on_each_member's_sign": {"agree": 2, "disagree": 0}, "on_each_pair's_order": {"agree": 1, "disagree": 0}, "mean_difference": 0.78, "mean_absolute_difference_as_percent_of_the_mean_size": 37.5, "mean_absolute_difference_in_changes_between_members_as_percent_of_their_mean_size": 15.4}}}]}